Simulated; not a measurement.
{"formula": "Li3PrBi2", "space_group": "P-3m1", "property": "optical response and colour of a metal", "method": {"name": "r²SCAN", "program": "our DFT code", "known_error": "In our tests on 21 metals, its reflectance near 633 nm missed the measured one by 4 percentage points in the median, but by 19 to 28 in copper, TiN and AuAl₂, and in an earlier test by 38 in VN."}, "notes": ["The spectrum is that of independent particles, without local fields or spin–orbit coupling. The free electrons' damping isn't calculated, but taken as 0.1 eV. The transitions between bands are smeared by 0.1 eV, and their lifetimes, which would smooth peaks and dips, are left out.", "A reflectance is a flat surface's at normal incidence, and the colour is that of its mirror reflection in daylight. They and ε are means over polarisations. The film is free-standing and has that mean ε, and the sunlight is AM1.5G. The sphere is far smaller than the wavelength, and a value for a range is a mean over photon energy. The dip is the lowest clear local minimum from 390 to 750 nm, and its place is only rough.", "The 4f electrons of Pr are held in the core, so every transition from or to them is missing.", "The remaining notes are on the crystal's structure and ground state.", "Pr is calculated as trivalent, with its 4f electrons held in the core, so their moment and levels are left out. Its PAW file is pslibrary's, regenerated with an added f projector that was set by agreement with VASP.", "The ground state's values with spin–orbit coupling are our DFT code's without it, plus the changes that VASP finds in r²SCAN, since our DFT code can't add it with our PAW files that hold 4f electrons in the core."], "caution": "Some of these results are doubtful; see the notes after them.", "structure": {"cell": {"a": 4.703, "c": 7.523}, "sites": [["Li", "1a", 0, 0, 0], ["Li", "2d", "1/3", "2/3", 0.1453], ["Pr", "1b", 0, 0, 0.5], ["Bi", "2d", "1/3", "2/3", 0.7555]], "relaxed_in": "r²SCAN", "starting_structure": "a measured one from the Crystallography Open Database"}, "values": {"unscreened_plasma_energy_of_free_electrons_eV": null, "polarisation_of_plasmon_and_onset": "none, as they are those of the mean ε", "lowest_plasmon_eV": null, "interband_onset_eV": 0.86, "reflectance_percent": {"450 nm": 43, "550 nm": 38, "633 nm": 44, "650 nm": 45}, "permittivity_at_633_nm": {"ε1": 8.2, "ε2": 15}, "dip_in_reflectance": {"wavelength_nm": 550, "reflectance_percent": 38}, "interband_ε2": {"0.5 eV": 0.25, "0.75 eV": 0.11, "1 eV": 5.5, "1.25 eV": 10, "1.5 eV": 17, "2 eV": 14, "3 eV": 14, "5 eV": 9.0}, "colour_CIELAB": {"L*": 70, "a*": 4, "b*": -3, "C*": 5}, "sunlight_absorbed_by_an_opaque_piece_percent": 56, "daylight_through_a_10_nm_film_percent": 33, "width_of_hyperbolic_range_eV": 0.0, "absorption_of_a_small_sphere_in_water_um2_per_um3": {"400 to 700 nm": 11, "700 to 1350 nm": 2.8}, "mean_interband_ε2_from_800_to_2500_nm": 6.7}, "ground_state": {"method": "r²SCAN", "program": "our DFT code", "energy_above_hull_meV_per_atom": 0, "magnetic_order_without_4f_moments": "none"}, "notes_on_the_results": {"notes": ["In this method it is a semimetal, whose few free carriers depend on how the Fermi level is smeared. Their plasma energy comes out about 0.6 eV (0.5 across c and 0.8 along c), which is too rough to count as a value, and the plasmon gets none either.", "Up to 8 eV, the mean ε₂ of the transitions between bands has local peaks of 18 at 1.6 eV and 15 at 2.7 eV. It first reaches 1 at 0.86 eV.", "At 633 nm, depending on the polarisation, it reflects 47% across c and 38% along c, a contrast of 8 points by the unrounded values.", "The absorption of a small sphere of it in water has no strong, clear peak between 0.5 and 5 eV, but rises to 60 μm² per μm³ by 5 eV. The sphere's plasmon needs ε₁ near −3.5 and a small ε₂.", "From 3.82 eV to 4.44 eV, ε₁ is negative for one polarisation and positive for another. But to count as hyperbolic it has to be larger in size than ε₂ in both, and no such range is 0.05 eV wide. Within that stretch it comes nearest at 4.29 eV, where ε is 2.1 + 12i across c and −2.6 + 14i along c.", "The remaining notes are on the crystal's structure and ground state.", "The ground state's bands, in r²SCAN, touch or overlap only slightly, and that functional can close a real gap."]}, "run_times": {"this_property": ["Our DFT code, r²SCAN single point with independent-particle optics (6 atoms, 450 k-points, 46 empty bands): 3.2 min on 4 vCPUs (AMD EPYC)."]}}